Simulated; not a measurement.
{"fragment": "SiCl3F", "formula": "SiCl3F", "face": "Mo₃Si(110)", "about": "Part of a network of reactions for the thermal atomic layer deposition of Mo3Si on itself. The slab was cut from the crystal at rev-vdW-DF2's lattice (a = 4.891 Å), and is 6.7 Å thick, with its lowest 44% of atoms held and Si outermost. In rev-vdW-DF2 it had the lowest surface energy of 15 endings of 5 low-index faces that aren't polar, each in its smallest cell, at chemical potentials midway between those of the film's equilibria with its two neighbouring solids. In rev-vdW-DF2's tests of this slab with Cl, CO and an adatom, a finer k-mesh than the energies' moved an energy of adsorption by up to 0.008 eV (0.5%), a wider cell (where the site was the same) by 0.005 eV (0.3%), and more held layers by 0.05 eV (3.1%), where the percentages are of those energies' mean size.", "method": "Plane-wave PAW DFT. rev-vdW-DF2 made the structures and vibrations, from starts that learned potentials proposed, and r²SCAN+rVV10, optB88-vdW and RPBE are single points on those structures. optB88-vdW is close kin to rev-vdW-DF2, so their agreement shows little, and RPBE has no dispersion, so it binds large fragments too weakly. A star marks what is adsorbed. Each fragment is alone in its cell on a clean face, where a film that grows is crowded and rough. Energies are electronic, with no zero-point energy unless they say so. The slab is Mo48Si24, with its lowest 32 atoms held, in a cell of 1.35 nm² by 25 Å, with a dipole correction. Its k-mesh is 2×2 shifted for structures and 3×3 shifted for energies, which are extrapolated from a Gaussian smearing of 0.2 eV. Each energy had a search for lower electronic states. rev-vdW-DF2's also tested for a magnet, and the other methods have spin only where it found one. Free molecules and solids were relaxed in rev-vdW-DF2 too, in cells and meshes of their own, and each method has one cutoff for them and the slab. Atoms count as bonded within 1.22 times the sum of their covalent radii plus 0.1 Å, and hollows of different stacking aren't told apart. Wavenumbers are with the slab held still, so by the reduced mass the stretch of a bond to one of its atoms is too low, by up to about half where that atom is much the lighter.", "search": "The learned potential PET-MAD relaxed 112 starts, which were made by bringing the free molecule down onto the face, so a form that lies behind a barrier isn't among them. It then tried 96 changes to the lowest. Another learned potential relaxed 144 more starts. DFT relaxed 5 of the proposed structures.", "known_errors": ["Against 9 binding energies of H, O and small molecules on Ru, Rh and Ir, derived from measurements, the mean absolute error was 0.33 eV (29% of the mean size) in rev-vdW-DF2, 0.49 (43%) in r²SCAN+rVV10, 0.33 (29%) in optB88-vdW and 0.29 (25%) in RPBE. In rev-vdW-DF2, all of them were too strong. RPBE's error is mostly that of NH₃ and two alkanes, which it binds too weakly or not at all. In rev-vdW-DF2, 7 differences between them of over 0.2 eV (0.61 on average) were 25% off, and 100% had the right sign. So rev-vdW-DF2 missed our pass mark (0.2 eV and 25%, with differences under 50% off and 85% right in sign). Trends between faces are barely tested. No measured case had a halogen, a precursor or a large ligand, or was on Mo or a compound.", "A random 75 early fragments were searched again, about three times as hard and from another seed. In rev-vdW-DF2 that found a state over 0.1 eV lower (3% of a mean formation energy) in 6 of them, by at most 0.8 eV. The larger ones among them had had about 50 to 65 starts on PET-MAD, where later ones have 112."], "adsorption_energy_eV": {"reaction": "SiCl3F(g) → SiCl3F*", "rev-vdW-DF2": -0.41, "r²SCAN+rVV10": -0.45, "optB88-vdW": -0.52, "RPBE": 0.27, "range": "0.79 eV, 192% of their mean size (0.11 eV without RPBE)", "signs": "differ, but only by RPBE's"}, "formation_energy_eV": {"reaction": "HF(g) + SiH4(g) + 3 HCl(g) → SiCl3F* + 4 H2(g)", "rev-vdW-DF2": -4.05, "r²SCAN+rVV10": -4.32, "optB88-vdW": -4.28, "RPBE": -2.94, "range": "1.38 eV, 35% of their mean size (0.27 eV without RPBE)", "signs": "agree"}, "desorption": {"about": "Whole, by detailed balance with an ideal gas, assuming that every collision sticks with no barrier, on 15 sites a nm². It may react sooner. The adsorbate's atoms vibrate harmonically on a rigid slab, with imaginary modes and those under 50 cm⁻¹ raised to that, which understates the entropy of what is loosely bound.", "°C": [200, 300, 400], "rev-vdW-DF2_zero_point_change_on_adsorbing_eV": 0.02, "free_energy_of_adsorption_at_10_Pa_eV": {"rev-vdW-DF2": [0.8, 1.03, 1.27], "r²SCAN+rVV10": [0.76, 0.99, 1.23], "optB88-vdW": [0.69, 0.93, 1.16]}, "log10_rate_constant_per_s": {"rev-vdW-DF2": [12.3, 12.9, 13.2], "r²SCAN+rVV10": [11.9, 12.5, 12.9], "optB88-vdW": [11.2, 11.9, 12.4], "range": [1.1, 1.0, 0.8]}, "unbound_at_this_structure_or_too_weakly_bound_for_a_rate_in": ["RPBE"]}, "in_rev-vdW-DF2": {"bonded": "no bond to the slab", "bonds_to_the_slab_Å": "none, and the nearest contact is 3.38 Å", "own_bonds_Å": {"F1–Si2": 1.59, "Si2–Cl3": 2.03, "Si2–Cl4": 2.03, "Si2–Cl5": 2.04}, "bader_charge_e": -0.05, "bader_charges_e": {"F1": -0.84, "Si2": 2.99, "Cl3": -0.73, "Cl4": -0.73, "Cl5": -0.74}, "work_function_eV": {"clean": 4.7, "with_it": 4.68}, "largest_move_of_a_slab_atom_Å": 0.03, "wavenumbers_cm-1": "10 20 32 35 40 40 154 154 220 260 260 431 584 602 899", "poses_and_their_eV_above_it_on_the_structures_mesh": [["no bond to the slab", 0.0], ["no bond to the slab", 0.02]], "structure_Å": "F1 0.00 0.00 5.25; Si2 0.12 0.15 3.67; Cl3 2.07 0.03 3.16; Cl4 -0.68 1.94 3.14; Cl5 -0.94 -1.38 2.82"}, "run_times": ["a search for a fragment's poses with the learned potential PET-MAD (77 atoms): 409 s on 16 vCPUs (AMD EPYC).", "relaxations with a learned potential, and not DFT (77 atoms): 16 s on one shared H100.", "rev-vdW-DF2 relaxation of a slab, 6 runs (72 to 77 atoms): 31 to 227 s each on 16 vCPUs (AMD EPYC).", "rev-vdW-DF2 single point on a slab, with a search for lower electronic states, 3 runs (72 to 77 atoms): 15 to 364 s each on 16 vCPUs (AMD EPYC, Intel Xeon).", "r²SCAN+rVV10 single point on a slab, with a search for lower electronic states, 2 runs (72 to 77 atoms): 108 to 202 s each on 16 vCPUs (AMD EPYC).", "optB88-vdW single point on a slab, with a search for lower electronic states, 2 runs (72 to 77 atoms): 43 to 53 s each on 16 vCPUs (AMD EPYC).", "RPBE single point on a slab, with a search for lower electronic states, 2 runs (72 to 77 atoms): 35 to 53 s each on 16 vCPUs (AMD EPYC).", "rev-vdW-DF2 force constants of an adsorbate by finite differences in the DFT code (77 atoms): 484 s on 16 vCPUs (AMD EPYC)."]}